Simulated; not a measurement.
{"formula": "Sn3SeS2", "space_group": "C2/c", "property": "optical response and colour of a metal", "method": {"name": "r²SCAN+rVV10", "program": "dft", "known_error": "In our tests on 21 metals, its reflectance near 633 nm missed the measured one by 4 percentage points in the median, but by 19 to 28 in copper, TiN and AuAl₂, and in an earlier test by 38 in VN."}, "notes": ["The spectrum is that of independent particles, without local fields or spin–orbit coupling. The free electrons' damping isn't calculated, but taken as 0.1 eV. The transitions between bands are smeared by 0.1 eV, and their lifetimes, which would smooth peaks and dips, are left out.", "A reflectance is a flat surface's at normal incidence, and the colour is that of its mirror reflection in daylight. They and ε are means over polarisations. The film is free-standing and has that mean ε, and the sunlight is AM1.5G. The sphere is far smaller than the wavelength, and a value for a range is a mean over photon energy.", "The remaining notes are on the crystal's structure and ground state.", "The ground state's two gaps alone don't show whether spin–orbit coupling has inverted the bands."], "caution": "Some of these results are doubtful; see the notes after them.", "values": {"unscreened_plasma_energy_of_free_electrons_eV": null, "polarisation_of_plasmon_and_onset": "none, as they are those of the mean ε", "lowest_plasmon_eV": null, "interband_onset_eV": null, "reflectance_percent": {"450 nm": 63, "550 nm": 58, "633 nm": 56, "650 nm": 55}, "permittivity_at_633_nm": {"ε1": 19, "ε2": 31}, "interband_ε2": {"0.5 eV": 18, "0.75 eV": 15, "1 eV": 17, "1.25 eV": 20, "1.5 eV": 23, "2 eV": 32, "3 eV": 21, "5 eV": 5.7}, "colour_CIELAB": {"L*": 81, "a*": 0, "b*": -4, "C*": 4}, "sunlight_absorbed_by_an_opaque_piece_percent": 45, "daylight_through_a_10_nm_film_percent": 12, "width_of_hyperbolic_range_eV": 0.0, "absorption_of_a_small_sphere_in_water_um2_per_um3": {"400 to 700 nm": 8.2, "700 to 1350 nm": 2.4}, "mean_interband_ε2_from_800_to_2500_nm": 18}, "structure": {"cell": {"a": 7.134, "b": 12.463, "c": 7.166, "beta": 109.67}, "sites": [["Sn", "4c", 0.25, 0.25, 0], ["Sn", "8f", 0.2418, 0.0867, 0.5052], ["Se", "4e", 0, 0.5796, 0.25], ["S", "4e", 0, 0.2571, 0.25], ["S", "4e", 0, 0.9134, 0.25]], "relaxed_in": "r²SCAN+rVV10", "starting_structure": "a calculated one from the Alexandria database"}, "ground_state": {"method": "r²SCAN+rVV10", "program": "dft", "energy_above_hull_meV_per_atom": 80, "magnetic_order": "none"}, "notes_on_the_results": {"notes": ["In this method it is a semimetal, whose few free carriers depend on how the Fermi level is smeared. Their plasma energy comes out about 0.5 eV, which is too rough to count as a value, and the plasmon gets none either.", "Up to 8 eV, the mean ε₂ of the transitions between bands has local peaks of 33 at 2.2 eV and 4.8 at 7.6 eV. It is already over 1 at 0.3 eV, the lowest energy that is looked at, so no onset is given.", "The absorption of a small sphere of it in water has no strong, clear peak between 0.5 and 5 eV, but rises to 87 μm² per μm³ by 5 eV. The sphere's plasmon needs ε₁ near −3.5 and a small ε₂.", "The remaining notes are on the crystal's structure and ground state.", "The ground state's bands, in r²SCAN+rVV10, touch or overlap only slightly, and that functional can close a real gap."]}, "run_times": {"this_property": ["r²SCAN+rVV10 single point with independent-particle optics (12 atoms, 5×5×5 k-mesh, 153 bands, k·p interpolation between the k-points): 59 s on 16 vCPUs (AMD EPYC)."]}}